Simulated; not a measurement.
{"formula": "InAs", "space_group": "F-43m", "property": "shifts of the vibrations at Γ with pressure", "method": {"name": "harmonic modes at Γ, from force constants by displacements in r²SCAN+rVV10, in cells with 1% less and more volume, with the shape and atoms relaxed", "program": "The DFT code, with our own scripts for the modes and their slopes", "known_error": "In our tests on 14 insulators without moments, half of 62 measured slopes, all under 10 cm⁻¹ per GPa, were met within 0.4, and nine in ten within 1.1."}, "notes": ["A Grüneisen parameter is −d ln ν/d ln V, and a slope is that times the frequency over the bulk modulus, both at zero pressure and 0 K.", "Polar modes are taken at their transverse frequencies.", "In our tests, two codes' Grüneisen parameters differed by up to 0.15 for lines above 170 cm⁻¹, and mostly by up to 0.4 for those from 90 to 150, and none under 90 was compared."], "caution": "The crystal's structure or ground state is in some doubt; see the notes after the results.", "structure": {"cell": {"a": 6.083}, "sites": [["In", "4a", 0, 0, 0], ["As", "4c", 0.25, 0.25, 0.25]], "relaxed_in": "r²SCAN+rVV10", "starting_structure": "a measured one from the Crystallography Open Database"}, "values": {"highest_mode_slope_cm-1_per_GPa": 4.7, "highest_mode_gruneisen_parameter": 1.32, "least_gruneisen_parameter_of_modes_from_50_cm-1": 1.32, "modes": [{"frequency_cm-1": 214, "symmetry": "T2", "allowed_in": "Raman and infrared", "gruneisen_parameter": 1.32, "slope_cm-1_per_GPa": 4.7, "kinetic_energy_and_motion": "As 61%, In 39%"}], "bulk_modulus_GPa": 60}, "measured": ["The measured highest Raman-active phonon that isn't an LO mode is 217 cm⁻¹, at room temperature, by Raman scattering (Liu et al., arXiv:1704.04770, 2017).", "A measured frequency includes anharmonicity, which a harmonic one leaves out, and a mode that the measurement doesn't see can lie higher.", "Measured: bulk modulus 58 GPa (cubic).", "Measured: bulk modulus 58 GPa (300 K).", "Measured: bulk modulus 61 GPa."], "ground_state": {"method": "r²SCAN+rVV10", "program": "dft", "energy_above_hull_meV_per_atom": 0, "magnetic_order": "none"}, "notes_on_the_results": {"notes": ["This crystal's measured slopes, matched by symmetry and frequency, are as quoted by Majumdar et al. (arXiv:1401.2318). A measured slope is often that of a straight line over several GPa, which can differ much from the slope at zero pressure, and from one experiment to another.", "A separate calculation of its harmonic spectrum, by frozen waves, found no imaginary mode at its own wavevectors.", "The remaining notes are on the crystal's structure and ground state.", "In r²SCAN+rVV10, a gap as narrow as this crystal's is often half the real one, or less."]}, "run_times": {"this_property": ["r²SCAN+rVV10 relaxation in a fixed cell, 3 runs (2 atoms, 9×9×9 k-mesh, 1 step): 5 to 6 s each on 4 vCPUs, summing to 17 s.", "r²SCAN+rVV10 finite-difference Γ-point phonons with their ground state, 3 runs (2 atoms, 9×9×9 k-mesh): 18 to 29 s each on 4 vCPUs, summing to 65 s.", "Together these used 5.5 vCPU-minutes."]}}